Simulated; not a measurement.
{"formula": "FrTl2F7", "space_group": "Cmmm", "property": "refractive index and optical absorption", "method": {"name": "r²SCAN with spin–orbit coupling, by independent particles, with the shift that would give HSE06's gap without the coupling, and without excitons, local fields or phonons", "program": "dft", "known_error": "In our tests it missed 15 measured gaps of compounds of Tl, Pb or Bi by 0.4 eV on average, mostly too low, and eight refractive indices were 4% too high."}, "notes": ["Each transition is smeared by 0.1 eV, which limits how well an onset is placed.", "The remaining notes are on the crystal's structure and ground state.", "Nearly all the compounds of Fr from which the hull is built are copies of like elements' compounds, so a missing competing phase is likelier than usual.", "The gap of a halide in r²SCAN is typically 25 to 35% too narrow, by our tests.", "With spin–orbit coupling a gap in r²SCAN is usually too narrow, so it needn't be nearer the real one than the gap without."], "values": {"refractive_index_at_long_wavelengths": 1.65, "electronic_permittivity": 2.71, "refractive_index_at_589_nm": 1.67, "refractive_index_at_589_nm_by_polarisation": {"along a": 1.69, "along b": 1.67, "along c": 1.66}, "birefringence_at_long_wavelengths": 0.022, "birefringence_at_589_nm": 0.025, "abbe_number": 32, "onset_of_direct_absorption_at_1_per_μm_eV": 4.04, "onset_above_band_gap_eV": 0.51, "onset_of_direct_absorption_at_10_per_μm_eV": 5.04, "direct_absorption_at_589_nm_per_μm": 0, "efficiency_of_an_ideal_solar_cell_0.5_μm_thick_by_direct_absorption_percent": 0.0}, "structure": {"cell": {"a": 6.847, "b": 11.731, "c": 4.401}, "sites": [["Fr", "2a", 0, 0, 0], ["Tl", "4j", 0, 0.3101, 0.5], ["F", "2c", 0.5, 0, 0.5], ["F", "4i", 0, 0.299, 0], ["F", "8q", 0.1891, 0.1486, 0.5]], "relaxed_in": "r²SCAN", "starting_structure": "a guess, made by putting other elements into another crystal's structure, with its cell estimated from like compounds, by learned potentials and a fit to DFT's volumes"}, "ground_state": {"method": "r²SCAN", "program": "dft", "energy_above_hull_meV_per_atom": 0, "magnetic_order": "none"}, "notes_on_the_results": {"notes": ["Every transition is moved up by 1.31 eV, which without the coupling would make the least direct gap 3.94 eV, as in HSE06. The coupling narrows r²SCAN's least direct gap by 0.03 eV, to 2.61 eV, which the shift makes 3.91 eV. It narrows r²SCAN's band gap by 0.23 eV, and the same change turns the 3.77 eV in HSE06 into 3.54 eV.", "Some polarisation reaches 1 per μm at 3.99 eV, and at 4.19 eV all of them do, a spread of 0.20 eV. By axis, it is first reached at 4.19 eV along a, 4.00 eV along b and 3.99 eV along c.", "Up to 11 eV, the mean ε₂, smoothed by 0.1 eV, has a peak of 1.8 at 7.3 eV.", "Without the coupling, by the same functional and shift, absorption would reach 1 per μm at 4.38 eV, which is 0.61 eV above its band gap of 3.77 eV; the spread between polarisations would be 0.28 eV; the index at 589 nm would be 1.67; the Abbe number would be 33.3; a film's efficiency would be 0.0%.", "HSE06's own gap with the coupling is 3.36 eV, where this spectrum takes 3.54."]}, "run_times": {"this_property": ["r²SCAN single point (10 atoms, 48 k-points): 16 s on 4 vCPUs (Intel Xeon).", "HSE06 single point with band energies (10 atoms, 60 k-points, bands at 3 k-points): 29 s on 16 vCPUs (Intel Xeon).", "r²SCAN+SOC single point with band energies (10 atoms, 48 k-points, with a search for the band edges over many further k-points): 98 s on 16 vCPUs (Intel Xeon).", "r²SCAN+SOC single point with independent-particle optics (10 atoms, 90 k-points, 5,760-point k-mesh for the optics, 72 empty bands): 34 min on 32 vCPUs (Intel Xeon).", "r²SCAN single point with independent-particle optics (10 atoms, 90 k-points, 5,760-point k-mesh for the optics, 36 empty bands): 4.0 min on 16 vCPUs (Intel Xeon).", "r²SCAN single point with independent-particle optics (10 atoms, 96 k-points, 36 empty bands, k·p interpolation between the k-points): 7.2 min on 4 vCPUs (Intel Xeon).", "Together these used 20 vCPU-hours."]}}